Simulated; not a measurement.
{"formula": "ThCoGa", "space_group": "P-62m", "property": "phonon-limited electrical resistivity", "method": {"name": "Harmonic phonons and their coupling to the electrons by linear response in PBEsol, with spin–orbit coupling, and then the Boltzmann equation, whose result our own script scales to the converged plasma energy", "program": "dft", "known_error": "In our tests on 16 heavy metals it gave 0.6 to 1.3 times the measured resistivities, and typically 0.85 times."}, "notes": ["The mesh of phonons stands for a supercell 12 Å wide. The electrons' smearing of 0.4 eV, with which the phonons were calculated, can hide a weak charge-density wave. For the sums over the Fermi surface, the phonons and their coupling were interpolated onto a much denser mesh.", "The resistivity that is given without an axis is the inverse of the conductivity's mean over directions, the mean free path is a mean too, and the plasma energy a root mean square.", "In our tests on 19 superconductors, which were without spin–orbit coupling, λ in PBEsol missed the value inferred from experiment by a factor of 1.4 on average.", "It's in PBEsol since we don't run r²SCAN's linear response with spin–orbit coupling.", "The remaining notes are on the crystal's structure and ground state.", "r²SCAN puts the magnetic metals Cr, Fe and Co too low in energy beside many of their compounds, so one that has been made can seem unstable, most of all where that element is among its competing phases."], "caution": "Some of these results are doubtful; see the notes after them.", "structure": {"cell": {"a": 6.957, "c": 3.979}, "sites": [["Th", "3f", 0.4199, 0, 0], ["Co", "1a", 0, 0, 0], ["Co", "2d", "1/3", "2/3", 0.5], ["Ga", "3g", 0.7715, 0, 0.5]], "relaxed_in": "r²SCAN", "starting_structure": "a calculated one from the Open Quantum Materials Database"}, "values": {"resistivity_300K_microohm_cm": 52, "resistivity_by_axis_300K_microohm_cm": {"a": 70, "c": 34}, "resistivity_rise_300K_percent_per_K": 0.35, "resistivity_77K_microohm_cm": 9.4, "resistivity_of_8nm_wire_along_best_of_three_axes_300K_microohm_cm": 43, "current_weighted_mean_free_path_300K_nm": 3.6, "drude_lifetime_300K_fs": 11, "electronic_thermal_conductivity_by_wiedemann_franz_300K_W_per_m_K": 14, "plasma_energy_eV": 3.0, "plasma_energy_by_axis_eV": {"a": 2.5, "c": 3.7}, "root_mean_square_fermi_speed_1e6_m_per_s": 0.31, "states_of_both_spins_at_fermi_level_per_eV_per_atom": 0.66, "electron_phonon_coupling_lambda": 0.38, "transport_electron_phonon_coupling": 0.38, "phonon_energy_below_which_half_of_the_transport_coupling_lies_meV": 14, "phonon_energy_below_which_half_of_the_resistivity_at_77K_lies_meV": 13}, "ground_state": {"method": "r²SCAN", "program": "dft", "energy_above_hull_meV_per_atom": 25, "magnetic_order": "none"}, "notes_on_the_results": {"notes": ["The values aren't for the structure given, but for the one to which it relaxes again in PBEsol without spin–orbit coupling, where its volume is 2.8% smaller.", "In μΩ cm, the resistivity is 1207 times the transport coupling, λ_tr, over the square of the plasma energy in eV, times 0.97 for how fully 300 K excites the phonons, and times 1.04 for the rest: the current favours the states that scatter least, and the bands change within kT of the Fermi level. The rise with temperature and the value at 77 K are by Ziman's formula, which at 77 K lay 10 to 80% above the full Boltzmann equation in our tests.", "The wire is a square one along c, the best of three directions at right angles, whose walls scatter every electron diffusely. Wires in other directions may differ: in our two tests on cubic metals, they gave up to 7% more in NiAl, and about twice as much in ReO₃.", "The mean free path isn't scaled to the converged plasma energy, and its convergence with the mesh for the Fermi surface wasn't checked. With an eighth of the points on the mesh for the Fermi surface, the resistivity comes out within 1%, and the wire's differs by under 1%. The full mesh's density of states is within 3% of the converged one. The phonons' own mesh wasn't refined. At q = (0, 0, 0.5) and q = (0.5, 0, 0.5) in the reciprocal axes of the cell that is given, where a distortion would double the primitive cell, the phonons are merely interpolated, so an instability there could be missed.", "The remaining notes are on the crystal's structure and ground state.", "The crystal lies 25 meV per atom above another structure of this formula, one built by analogy with a form of CeCoGa, in space group C2/m."]}, "run_times": {"this_property": ["PBEsol single point, 2 runs (9 atoms): 9 s (96 k-points) and 23 s (637 k-points) on 4 vCPUs (Intel Xeon).", "PBEsol relaxation (9 atoms, 270 k-points, 5 steps): 26 s on 4 vCPUs (Intel Xeon).", "PBEsol+SOC DFPT electron–phonon coupling with its ground state, Boltzmann resistivity and Eliashberg equations (9 atoms, 324 k-points, 12-point q-mesh, 6,144-point fine k- and q-mesh): 22 min on 60 vCPUs (AMD EPYC).", "Together these used 22 vCPU-hours."]}}